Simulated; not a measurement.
{"formula": "Ca11Ga7", "space_group": "Fm-3m", "property": "relaxed structure and formation energy", "method": {"name": "r²SCAN", "program": "dft", "known_error": "On alloys and other crystals with few anions or none in our tests, it missed measured formation enthalpies by 0.05 eV per atom and volumes by 1.5% on average. Its competing phases and elements may have used one too. Put on one zero, their energies agreed within 0.13 meV per atom in nine of ten, but about one magnetic run in fifty ended in another state."}, "notes": ["A learned potential took the relaxation's first steps, and DFT finished it. No distortion of lower symmetry was looked for, except any that an order of spins or orbitals brings, so the crystal may be unstable against one.", "The hull is built from a list of measured and predicted phases of these elements, in the same method. Most of those were relaxed by a learned potential and then loosely by DFT, which in a few left the potential's cell as it was.", "The states at the Fermi level are averaged over about 0.1 eV.", "A label such as Ca1 counts that element's sites, in the structure's order.", "The formation energy is relative to fcc Ca and α-Ga.", "Our list of phases has no other structure of this formula, so none was compared."], "values": {"formation_energy_eV_per_atom": -0.442, "energy_above_hull_meV_per_atom": 10, "cohesive_energy_eV_per_atom": 2.82, "band_gap_eV": 0.0, "states_at_fermi_level_per_eV_per_atom": 0.48, "unenhanced_sommerfeld_coefficient_mJ_per_K2_per_mol_of_atoms": 1.13, "density_g_per_cm3": 3.0, "volume_Å3_per_atom": 28.56, "magnetic_order": "none", "dimensions_of_bonding": 3, "is_polar": false, "nearest_neighbours_Å": {"Ga–Ga": 2.66, "Ca–Ga": 3.11, "Ca–Ca": 3.6}, "neighbours": {"Ca1": "12 Ca at 3.80 Å [cuboctahedron]", "Ca2": "6 Ga at 3.53 Å and 8 Ca at 3.60 Å", "Ca3": "6 Ga (3 at 3.19 and 3 at 3.28 Å) and 7 Ca (1 at 3.60 and 6 at 3.90 Å)", "Ca4": "4 Ga (2 at 3.11 and 2 at 3.23 Å) and 10 Ca (1 at 3.73, 5 at 3.80 and 4 at 3.90 Å)", "Ga1": "9 Ca (4 at 3.23, 4 at 3.28 and 1 at 3.53 Å)", "Ga2": "3 Ga at 2.66 Å and 6 Ca (3 at 3.11 and 3 at 3.19 Å)"}, "lowest_mixture_of_other_formulas": [{"formula": "Ca8Ga7", "space_group": "P2_13", "share_of_atoms": 0.579, "formation_energy_eV_per_atom": -0.519, "structure_is_by_analogy": true}, {"formula": "Ca28Ga11", "space_group": "Imm2", "share_of_atoms": 0.421, "formation_energy_eV_per_atom": -0.362, "structure_is_from": "the Materials Project"}], "energy_above_that_mixture_meV_per_atom": 10}, "structure": {"cell": {"a": 16.023}, "sites": [["Ca", "4a", 0, 0, 0], ["Ca", "4b", 0.5, 0.5, 0.5], ["Ca", "32f", 0.3701, 0.3701, 0.3701], ["Ca", "48h", 0, 0.1678, 0.1678], ["Ga", "24e", 0.2799, 0, 0], ["Ga", "32f", 0.1913, 0.1913, 0.1913]], "relaxed_in": "r²SCAN", "before_relaxation": {"source": "a calculated one from the Materials Project", "space_group": "Fm-3m", "cell": {"a": 16.04}, "sites": [["Ca", "4a", 0, 0, 0], ["Ca", "4b", 0.5, 0.5, 0.5], ["Ca", "32f", 0.3703, 0.3703, 0.3703], ["Ca", "48h", 0, 0.1679, 0.1679], ["Ga", "24e", 0.28, 0, 0], ["Ga", "32f", 0.1913, 0.1913, 0.1913]]}}, "notes_on_the_results": {"notes": ["The relaxed crystal is itself among the listed phases, one from the Materials Project, and the Materials Project or the COD lists a sample in its space group.", "No lower state came from starting with parallel or opposed spins. The first, coarse run had moments, which died in the relaxation."]}, "run_times": {"relaxation_and_ground_state": ["The learned potential PET-MAD, first guess at the structure, which DFT may not use (36 atoms): 10 s on 4 vCPUs (Intel Xeon).", "r²SCAN single point (36 atoms, 2×2×2 k-mesh, spin-polarised): 75 s on 4 vCPUs (AMD EPYC).", "r²SCAN single point, 10 runs: from 13 s (36 atoms, 4×4×4 k-mesh, light settings) to 3.0 min (36 atoms, 4×4×4 k-mesh, spin-polarised, light settings) on 16 vCPUs (AMD EPYC), summing to 12 min.", "r²SCAN relaxation, 2 runs (36 atoms, 4×4×4 k-mesh, spin-polarised, 4 steps): 67 to 78 s each on 16 vCPUs (AMD EPYC).", "r²SCAN single point with band energies (36 atoms, 4×4×4 k-mesh, bands at 20 k-points): 27 s on 16 vCPUs (AMD EPYC).", "Together these used 4.1 vCPU-hours."]}}